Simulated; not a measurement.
{"formula": "SrGaAlS4", "space_group": "P4/nbm", "property": "spin–orbit splittings at the band edges", "method": {"name": "r²SCAN with spin–orbit coupling", "program": "dft", "known_error": "In our tests on 11 semiconductors with no atom heavier than tellurium, r²SCAN's split-off energies were typically 5% under the measured ones (in Carrier and Wei, arXiv:cond-mat/0403409), while its gaps are usually too narrow, and its spin splittings have had only one test against measurement (Sakano et al., arXiv:1205.3005)."}, "notes": ["The bands, and so the gap, were made self-consistent with spin–orbit coupling, with no atom moved.", "The crystal has an inversion, which with time reversal keeps every level twofold, so no band's spins are split.", "Coordinates of k are in the reciprocal axes of the conventional cell.", "The remaining notes are on the crystal's structure and ground state.", "The gap in r²SCAN is typically 20 to 30% too narrow, by our tests."], "values": {"r²SCAN_gap_without_the_coupling_eV": 3.11, "r²SCAN_gap_with_the_coupling_eV": 3.11, "valence_top_at": "near k = (0.25, 0.25, 0)", "conduction_bottom_at": "Z", "valence_spin_splitting_meV": 0, "valence_spin_splitting_coefficient_α_eV_Å": 0, "conduction_spin_splitting_meV": 0, "conduction_spin_splitting_coefficient_α_eV_Å": 0}, "structure": {"origin_choice": 2, "cell": {"a": 7.487, "c": 5.948}, "sites": [["Sr", "2a", 0.25, 0.25, 0], ["Ga", "2d", 0.75, 0.25, 0.5], ["Al", "2c", 0.75, 0.25, 0], ["S", "8m", 0.0873, 0.9127, 0.2445]], "relaxed_in": "r²SCAN", "starting_structure": "a calculated one, made by putting other elements into a structure from the Materials Project or the Crystallography Open Database and relaxing it with the learned potential PET-OMat"}, "ground_state": {"method": "r²SCAN", "program": "dft", "energy_above_hull_meV_per_atom": 21, "magnetic_order": "none"}, "notes_on_the_results": {"notes": ["Without the coupling, neither edge is a threefold level that lies clear of the other bands, so no split-off energy is given."]}, "run_times": {"this_property": ["r²SCAN+SOC single point with band energies (14 atoms, 36 k-points, with a search for the band edges over many further k-points): 19 s on 16 vCPUs (AMD EPYC)."]}}